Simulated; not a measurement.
{"formula": "Pd3Pt", "space_group": "I4/mmm", "property": "magnetic ordering temperature, exchange couplings and magnons", "method": {"name": "r²SCAN linear response, with a classical Monte Carlo", "program": "The DFT code and UppASD 6.0.2"}, "notes": ["The spins are turned slightly, with all the electrons free to relax, and the energy is mapped on E = −Σ J e·e over pairs of unit vectors, so a positive J favours parallel spins.", "The Curie–Weiss temperature is much rougher than an ordering temperature, and can have the wrong sign where couplings compete.", "A coupling's neighbours are the number of such pairs that an atom of its first site has, on average.", "An element's sites are numbered as they come in the structure.", "The values leave out spin–orbit coupling.", "The remaining notes are on the crystal's structure and ground state.", "The magnetic orders were compared without spin–orbit coupling, which is strong on Pt, and can change which is lowest."], "caution": "Some of these results are doubtful; see the notes after them.", "values": {"curie_temperature_K": 443, "mean_field_temperature_K": 550, "curie_weiss_temperature_K": 549, "model_keeps_the_order": true, "magnon_bandwidth_meV": 1000, "spin_wave_stiffness_meV_Å2": 937, "exchange_stiffness_pJ_per_m": 11, "mean_spins_with_what_they_induce_μB": {"Pd1": 0.37, "Pd2": 0.42, "Pt": 0.54}, "chief_couplings": [{"pair": "Pd1–Pt", "distance_Å": 2.77, "neighbours": 4, "J_meV": 12.0}, {"pair": "Pd1–Pt", "distance_Å": 3.92, "neighbours": 2, "J_meV": 1.6}, {"pair": "Pd1–Pt", "distance_Å": 5.54, "neighbours": 8, "J_meV": 2.4}, {"pair": "Pd2–Pd2", "distance_Å": 2.77, "neighbours": 4, "J_meV": 5.1}, {"pair": "Pd2–Pd2", "distance_Å": 5.54, "neighbours": 4, "J_meV": 3.7}, {"pair": "Pd2–Pd2", "distance_Å": 5.54, "neighbours": 8, "J_meV": 1.8}, {"pair": "Pd1–Pd2", "distance_Å": 2.77, "neighbours": 8, "J_meV": 5.6}, {"pair": "Pd2–Pt", "distance_Å": 2.77, "neighbours": 4, "J_meV": 16.8}, {"pair": "Pd1–Pd1", "distance_Å": 3.92, "neighbours": 4, "J_meV": -0.8}, {"pair": "Pt–Pt", "distance_Å": 3.92, "neighbours": 4, "J_meV": 0.13}]}, "structure": {"cell": {"a": 3.916, "c": 7.842}, "sites": [["Pd", "2a", 0, 0, 0], ["Pd", "4d", 0, 0.5, 0.25], ["Pt", "2b", 0, 0, 0.5]], "relaxed_in": "r²SCAN", "starting_structure": "a calculated one from the Alexandria database"}, "ground_state": {"method": "r²SCAN", "program": "dft", "energy_above_hull_meV_per_atom": 4, "magnetic_order": "ferromagnetic"}, "notes_on_the_results": {"notes": ["In this calculation it is a metal.", "All of one atom's couplings add up to: Pd1 +107, Pd2 +134, Pt +181 meV. The model fades them out between 12 and 24 Å, and each sum is of the faded ones, though the chief couplings are given whole.", "In the model this order is stable against every small turn, so no spiral, canting or other order lies lower.", "Moments this small change their size as they turn, which the model leaves out, so the temperatures may be wrong by a factor of two or more.", "The magnons are from linear spin-wave theory without anisotropy. The higher magnons would be broadened by the electrons' spin flips. The model holds these small moments at a fixed size, so its magnons may be far off.", "The response is on a k-mesh of 2,025 points, with a smearing of 0.1 eV.", "A metal's distant couplings converge slowly. In our test on 142 metals of up to 16 atoms, by the force theorem, a k-mesh 1.5 times as fine, with the couplings faded out by 36 Å, changed the mean-field temperature by a median 1%. It changed those stiffnesses and magnon speeds that we would give as values by a median 3%, and one in ten by over 14%, and it reversed the order's stability against small turns in 9 of the metals.", "The remaining notes are on the crystal's structure and ground state.", "DFT often gives a metal weak moments that the real one lacks, so this one's may not be real."]}, "run_times": {"this_property": ["r²SCAN single point (4 atoms, 245 k-points, spin-polarised, light settings): 10 s on 4 vCPUs (Intel Xeon).", "r²SCAN single point with exchange couplings (4 atoms, 2,025 k-points, spin-polarised): 8.3 min on 8 vCPUs (Intel Xeon).", "UppASD, classical Heisenberg Monte Carlo temperature scan with the model's ground state and spin waves (4 spins and 7,768 couplings per cell, supercells of some thousands of spins): 16 min on 4 vCPUs (AMD EPYC).", "Together these used 2.2 vCPU-hours."]}}